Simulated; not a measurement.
{"formula": "Ir2ZnSi", "space_group": "Fm-3m", "property": "optical response and colour of a metal", "method": {"name": "r²SCAN", "program": "dft", "known_error": "In our tests on 21 metals, its reflectance near 633 nm missed the measured one by 4 percentage points in the median, but by 19 to 28 in copper, TiN and AuAl₂, and in an earlier test by 38 in VN."}, "notes": ["The spectrum is that of independent particles, without local fields or spin–orbit coupling. The free electrons' damping isn't calculated, but taken as 0.1 eV. The transitions between bands are smeared by 0.1 eV, and their lifetimes, which would smooth peaks and dips, are left out.", "A reflectance is a flat surface's at normal incidence, and the colour is that of its mirror reflection in daylight. They and ε are means over polarisations. The film is free-standing and has that mean ε, and the sunlight is AM1.5G. The sphere is far smaller than the wavelength, and a value for a range is a mean over photon energy. The dip is the lowest clear local minimum from 390 to 750 nm, and its place is only rough.", "The lowest plasmon is taken as the first energy at which ε₁ rises through zero with an ε₂ under 2, or under 5 if that zero is sharp. The strongest peak of energy loss can lie far higher. Over 8 eV ε₁ often grazes zero, so the plasmon can be many eV wide, and another zero could have counted. Its energy hasn't been tested against measurement."], "caution": "The crystal's structure or ground state is in some doubt; see the notes after the results.", "values": {"unscreened_plasma_energy_of_free_electrons_eV": 5.13, "lowest_plasmon_eV": 20.28, "interband_onset_eV": null, "reflectance_percent": {"450 nm": 43, "550 nm": 46, "633 nm": 48, "650 nm": 48}, "permittivity_at_633_nm": {"ε1": 3.4, "ε2": 17}, "dip_in_reflectance": {"wavelength_nm": 460, "reflectance_percent": 43}, "interband_ε2": {"0.5 eV": 12, "0.75 eV": 23, "1 eV": 26, "1.25 eV": 23, "1.5 eV": 20, "2 eV": 16, "3 eV": 16, "5 eV": 9.7}, "colour_CIELAB": {"L*": 73, "a*": 1, "b*": 3, "C*": 3}, "sunlight_absorbed_by_an_opaque_piece_percent": 47, "daylight_through_a_10_nm_film_percent": 28, "absorption_of_a_small_sphere_in_water_um2_per_um3": {"400 to 700 nm": 13, "700 to 1350 nm": 6.3}, "mean_interband_ε2_from_800_to_2500_nm": 22}, "structure": {"cell": {"a": 5.939}, "sites": [["Ir", "8c", 0.25, 0.25, 0.25], ["Zn", "4a", 0, 0, 0], ["Si", "4b", 0.5, 0.5, 0.5]], "relaxed_in": "r²SCAN", "starting_structure": "a calculated one from the Alexandria database"}, "ground_state": {"method": "r²SCAN", "program": "dft", "energy_above_hull_meV_per_atom": 103, "magnetic_order": "none"}, "notes_on_the_results": {"notes": ["The mean ε₁ first rises through zero at 1.36 eV, but with an ε₂ of 23 that is too damped to count as a plasmon. The lowest zero that is sharp, or has little loss, is the plasmon at 20.28 eV.", "Up to 8 eV, the mean ε₂ of the transitions between bands has local peaks of 26 at 1.0 eV, 17 at 3.0 eV and 12 at 4.7 eV. It is already over 1 at 0.3 eV, the lowest energy that is looked at, so no onset is given. A clear window, in which it stays under 1 just above the plasmon, is looked for only where the plasmon lies under 5 eV.", "Between 0.5 and 5 eV, a small sphere of it in water absorbs with its most prominent peak at 4.12 eV, where its cross-section for each volume is 37 μm² per μm³ and ε is 1.2 + 9.4i. The sphere's plasmon needs ε₁ near −3.5 and a small ε₂.", "The remaining notes are on the crystal's structure and ground state.", "Another structure of this formula, one from Alexandria in space group P4/mmm, lies 58 meV per atom below the crystal."]}, "run_times": {"this_property": ["r²SCAN single point with independent-particle optics (4 atoms, 11×11×11 k-mesh, 54 bands, k·p interpolation between the k-points): 60 s on 4 vCPUs (Intel Xeon)."]}}